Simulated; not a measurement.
{"formula": "V3Co4B7", "space_group": "Cmcm", "property": "magnetic ground state among collinear orders", "method": {"name": "r²SCAN", "program": "dft", "known_error": "On metals of V to Ni other than oxides and halides in our tests, it told rightly whether a magnet has a net moment or is an antiferromagnet in 82 of 96, made strong magnets' net moments 14% too large on average, and gave moments to 13 of 22 that have no magnetic order. Its competing phases and elements may have used any of our builds. Put on one zero, their energies agreed within 0.13 meV per atom in nine of ten, but about one magnetic run in fifty ended in another state."}, "notes": ["The moments are spins alone, and a site's is that within a sphere whose radius is about 0.4 of its atom's shortest bond.", "A label such as V1 counts that element's sites, in the structure's order.", "Moments that are too large can reverse the polarisation's sign, as they do in iron.", "r²SCAN puts the magnetic metals Cr, Fe and Co too low in energy beside many of their compounds, so one that has been made can seem unstable, most of all where that element is among its competing phases.", "In our tests r²SCAN made most magnetic metals' net moments too large, a few by over half. A weak moment can be several times too large, and even a large one may not be real."], "caution": "Some of these results are doubtful; see the notes after them.", "values": {"magnetic_order": "ferromagnetic", "kind_of_order_is_decided_in_this_method": false, "net_moment_μB_per_formula_unit": 3.2, "magnetisation_T": 0.32, "site_moments_μB": {"V1": 0.83, "V2": -0.07, "Co1": 0.05, "Co2": 0.24, "Co3": 1.13}, "spin_polarisation_at_fermi_level_percent": -8, "list_of_orders": [{"order": "parallel spins", "energy_meV_per_magnetic_atom": 0}, {"order": "spins opposed in none of the Co3–Co3 pairs at 2.44 Å, none at 4.27 Å and all at 7.03 Å", "energy_meV_per_magnetic_atom": 0.7}, {"order": "spins opposed in all of the Co3–Co3 pairs at 2.44 Å, none at 4.27 Å and none at 7.03 Å", "energy_meV_per_magnetic_atom": 4.8}, {"order": "spins opposed in all of the Co3–Co3 pairs at 2.44 Å, none at 4.27 Å and all at 7.03 Å", "energy_meV_per_magnetic_atom": 5.4}]}, "structure": {"cell": {"a": 2.965, "b": 17.93, "c": 8.832}, "sites": [["V", "4c", 0, 0.1958, 0.25], ["V", "8f", 0, 0.0772, 0.5514], ["Co", "4c", 0, 0.0407, 0.25], ["Co", "4c", 0, 0.3449, 0.25], ["Co", "8f", 0, 0.304, 0.5083], ["B", "4c", 0, 0.4537, 0.25], ["B", "8f", 0, 0.2126, 0.6494], ["B", "8f", 0, 0.3906, 0.6477], ["B", "8f", 0, 0.4854, 0.5909]], "relaxed_in": "r²SCAN", "starting_structure": "a guess, made by putting other elements into another crystal's structure, and relaxing or resizing it with learned potentials"}, "ground_state": {"method": "r²SCAN", "program": "dft", "energy_above_hull_meV_per_atom": 80}, "notes_on_the_results": {"notes": ["By their coarse meshes of k-points, the list's energies can be several meV off.", "The polarisation is averaged over about 0.1 eV, and is negative since it favours the minority spin.", "The magnetic order is undecided, since the lowest states are too close to rank with confidence. One of them has opposed spins and no net moment, and the values are for another.", "This is the lowest state found from 24 collinear starts. The list's distances and energies, per magnetic atom, are from rougher runs with fewer k-points, on the structure relaxed from parallel spins. The list leaves out further states, from +11.2 up. The atoms that count as magnetic here are 1/3 of the V and half of the Co."]}}